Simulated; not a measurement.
{"formula": "Yb3Ni13B2", "space_group": "P6/mmm", "property": "magnetic ground state among collinear orders", "method": {"name": "r²SCAN", "program": "dft", "known_error": "On compounds of Ce, Yb and the actinides in our tests, it told rightly whether a magnet has a net moment or is an antiferromagnet in 29 of 41, and gave moments to 30 of 43 that have no magnetic order. Its competing phases and elements may have used any of our builds. Put on one zero, their energies agreed within 0.13 meV per atom in nine of ten, but about one magnetic run in fifty ended in another state."}, "notes": ["The moments are spins alone, and a site's is that within a sphere whose radius is about 0.4 of its atom's shortest bond.", "A label such as Yb1 counts that element's sites, in the structure's order.", "Moments that are too large can reverse the polarisation's sign, as they do in iron.", "r²SCAN binds trivalent Yb too weakly, by about 0.6 eV for each Yb atom beyond its usual error, and divalent YbCl₂ by 0.4, in our tests against measurement. It also puts Yb's filled 4f levels too high, which narrows the gap of a compound of divalent Yb or closes it.", "In our tests r²SCAN made most magnetic metals' net moments too large, a few by over half. A weak moment can be several times too large, and even a large one may not be real."], "caution": "Some of these results are doubtful; see the notes after them.", "structure": {"cell": {"a": 4.905, "c": 10.721}, "sites": [["Yb", "1a", 0, 0, 0], ["Yb", "2e", 0, 0, 0.3262], ["Ni", "3g", 0.5, 0, 0.5], ["Ni", "4h", "1/3", "2/3", 0.3197], ["Ni", "6i", 0.5, 0, 0.1334], ["B", "2c", "1/3", "2/3", 0]], "relaxed_in": "r²SCAN", "starting_structure": "a calculated one from the Materials Project"}, "values": {"magnetic_order": "ferromagnetic", "kind_of_order_is_decided_in_this_method": false, "net_moment_μB_per_formula_unit": 4.37, "magnetisation_T": 0.23, "spin_polarisation_at_fermi_level_percent": -74, "list_of_orders": [{"order": "spins opposed in all of the Yb1–Yb2 pairs at 3.50 Å, none of the Ni2–Yb2 pairs at 2.83 Å and all of the Ni2–Yb1 pairs at 4.45 Å", "energy_meV_per_magnetic_atom": -4.7}, {"order": "parallel spins", "energy_meV_per_magnetic_atom": -4.5}, {"order": "spins opposed in half of the Yb1–Yb2 pairs at 3.50 Å, half of the Ni2–Yb2 pairs at 2.83 Å and none of the Ni2–Yb1 pairs at 4.45 Å", "energy_meV_per_magnetic_atom": -2.4}]}, "ground_state": {"method": "r²SCAN", "program": "dft", "energy_above_hull_meV_per_atom": 6}, "notes_on_the_results": {"notes": ["By their coarse meshes of k-points, the list's energies can be several meV off.", "The polarisation is averaged over about 0.1 eV, and is negative since it favours the minority spin.", "The magnetic order is undecided, since the lowest states are too close to rank with confidence. One of them has a net moment of 3.4 μB per formula unit, and the values are for another.", "This is the lowest state found from 84 collinear starts. The list's distances and energies, per magnetic atom, are from rougher runs with fewer k-points, on the structure relaxed from parallel spins. With the two compared states relaxed and with the full k-points, the best other state lies 1.6 meV per magnetic atom higher. The list leaves out further states, from −2.1 up. The atoms that count as magnetic here are all of the Yb and 54% of the Ni.", "Its bands and formation energy have no values with spin–orbit coupling, since the run with it ended with other moments than the run without, which may or may not be the coupling's doing.", "The sizes of their spin moments in μB with the coupling, and in brackets without it, are: Yb 0.31 (0.38), Ni 0.06 to 0.60 (0.06 to 0.60), net 3.44 (4.34) per formula unit."]}}